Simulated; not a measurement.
{"formula": "YbPO4", "space_group": "I4_1/amd", "property": "relaxed structure and ground state", "method": {"name": "BLYP", "program": "dft", "in_general": "The crystal is relaxed with density functional theory in a plane-wave PAW code, using BLYP, a GGA functional, with spin. DFT starts from a learned potential's guess (PET-MAD or PET-OMat) where that lies near the starting structure, and from the starting structure too where the guess goes far. A few collinear magnetic orders are tried wherever a moment survives, and the relaxation keeps the starting symmetry unless such an order lowers it. All this is at 0 K, for perfectly ordered crystals, without zero-point energy, spin–orbit coupling, a Hubbard U or long-range dispersion forces.", "caveats": ["The ground state's runs didn't search the filling of the open d or f shell, so a state of lower energy, perhaps with a gap, may have been missed."]}, "notes": ["Yb's 4f electrons are in the valence. Functionals often place such levels poorly, and we haven't tested BLYP on them."], "structure": {"origin_choice": 2, "cell": {"a": 6.991, "c": 6.108}, "sites": [["Yb", "4a", 0, 0.75, 0.125], ["P", "4b", 0, 0.25, 0.375], ["O", "16h", 0, 0.0761, 0.2152]], "relaxed_in": "BLYP", "starting_structure": "a measured one from the Crystallography Open Database", "before_relaxation": {"space_group": "I4_1/amd", "origin_choice": 2, "cell": {"a": 6.809, "c": 5.964}, "sites": [["Yb", "4a", 0, 0.75, 0.125], ["P", "4b", 0, 0.25, 0.375], ["O", "16h", 0, 0.074, 0.215]]}}, "values": {"volume_Å3_per_atom": 12.44, "density_g_per_cm3": 5.96, "formation_energy_eV_per_atom": -2.73, "band_gap_eV": 0.0, "magnetic_order": "ferromagnetic", "net_spin_moment_μB_per_formula_unit": 1.0, "largest_atomic_spin_moment_μB": 0.79}, "measured": ["Measured at an unlisted temperature: a = 6.809 Å and c = 5.964 Å (Ni et al., American Mineralogist 80, 21, 1995; COD 9001660). The relaxed volume is 8.0% larger. In the measured cell, the relaxed fractional coordinates put every atom within 0.02 Å of its measured place."], "notes_on_the_results": {"notes": ["Relaxed YbPO₄: space group I4_1/amd, 12 atoms in the primitive cell, 12.44 Å³ per atom, 5.96 g/cm³", "Neighbours: Yb has 8 O (4 at 2.35 and 4 at 2.41 Å) [distorted YbO₈ triangular dodecahedron]. P has 4 O at 1.56 Å. O has 1 P at 1.56 Å and 2 Yb at 2.35 and 2.41 Å. The shortest Yb–Yb distance is 3.81 Å.", "Formation energy: −2.730 eV per atom, from fcc Yb (space group Fm-3m), black P (space group Cmce; measured enthalpies start from red P or else from white P, which lies higher) and O₂ molecules.", "Magnetism: ferromagnetic, with a net moment of 1.00 μB per formula unit (μ₀M = 0.156 T). The moments within atomic spheres, whose radii are about 0.4 of each atom's shortest bond and so grow with it, are Yb 0.79, O 0.04 μB.", "This is the lowest state found from 12 collinear starts. On the structure relaxed from parallel spins, rougher runs with fewer k-points give the states these energies in meV per Yb, by the share of Yb–Yb pairs that are opposed: parallel, 0; 1/4 at 3.81 Å, 1/4 at 5.76 Å and half at 5.81 Å, +9.9; 1/4 at 3.81 Å, 3/4 at 5.76 Å and half at 5.81 Å, +18.3; half at 3.81 Å, half at 5.76 Å and all at 5.81 Å, +18.9; all at 3.81 Å, all at 5.76 Å and none at 5.81 Å, +46. An order that turns over less often, as with two layers up and two down, or unevenly, as with one spin in four, lies closer to parallel spins, at +9.9 meV per Yb in the rougher runs, but isn't counted as the best other state. The list leaves out further states, from +19.8 up.", "Band gap (BLYP): none, so it is a metal. The density of states at the Fermi level, averaged over about 0.1 eV, is 1.34 per eV per atom. Its spin polarisation is 100%, in favour of the minority spin. It is a half-metal: the majority spin has a gap of 5.81 eV, with the Fermi level 0.35 eV above the gap's lower edge."]}, "run_times": {"this_calculation": ["BLYP single point, 15 runs: from 3 s (12 atoms, 5×5×5 k-mesh, light settings) to 55 s (24 atoms, 72 k-points, spin-polarised, light settings) on 4 vCPUs (AMD EPYC), summing to 3.7 min.", "BLYP single point, 4 runs (spin-polarised, light settings): from 10 s (24 atoms, 108 k-points) to 42 s (48 atoms, 48 k-points) on 16 vCPUs, summing to 87 s.", "BLYP relaxation, 2 runs (12 atoms, 256 k-points, spin-polarised): 40 s (7 steps) and 65 s (10 steps) on 16 vCPUs (AMD EPYC).", "BLYP single point with band energies (12 atoms, 576 k-points, bands at 149 k-points, spin-polarised): 15 s on 16 vCPUs (AMD EPYC).", "BLYP single point with band energies (12 atoms, 576 k-points, bands at 3 k-points, spin-polarised): 17 s on 4 vCPUs (AMD EPYC).", "Together these used 71 vCPU-minutes."]}}